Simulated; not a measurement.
{"formula": "CuCd(SeO3)2", "space_group": "P2_1/c", "property": "relaxed structure and ground state", "method": {"name": "PBE+D3", "program": "dft", "in_general": "The crystal is relaxed with density functional theory in a plane-wave PAW code, using PBE+D3, with spin. That is PBE, a GGA functional, with the D3(BJ) correction for dispersion forces. DFT starts from a learned potential's guess (PET-MAD or PET-OMat) where that lies near the starting structure, and from the starting structure too where the guess goes far. A few collinear magnetic orders are tried wherever a moment survives, and the relaxation keeps the starting symmetry unless such an order lowers it. All this is at 0 K, for perfectly ordered crystals, without zero-point energy, spin–orbit coupling or a Hubbard U."}, "structure": {"cell": {"a": 7.577, "b": 10.517, "c": 7.237, "beta": 93.96}, "sites": [["Cu", "4e", 0.1858, 0.0858, 0.4821], ["Cd", "4e", 0.2371, 0.0535, 0.0207], ["Se", "4e", 0.0692, 0.7233, 0.7441], ["Se", "4e", 0.4437, 0.6077, 0.194], ["O", "4e", 0.0442, 0.6235, 0.9299], ["O", "4e", 0.0495, 0.6152, 0.5637], ["O", "4e", 0.1417, 0.2092, 0.2779], ["O", "4e", 0.2848, 0.0115, 0.7168], ["O", "4e", 0.3683, 0.0133, 0.3347], ["O", "4e", 0.4871, 0.6427, 0.4224]], "relaxed_in": "PBE+D3", "starting_structure": "a measured one from the Crystallography Open Database", "before_relaxation": {"space_group": "P2_1/c", "cell": {"a": 7.515, "b": 10.394, "c": 7.257, "beta": 94.4}, "sites": [["Cu", "4e", 0.1835, 0.0819, 0.4769], ["Cd", "4e", 0.2396, 0.0497, 0.0134], ["Se", "4e", 0.0676, 0.7201, 0.7462], ["Se", "4e", 0.4468, 0.6071, 0.1975], ["O", "4e", 0.0433, 0.6198, 0.9278], ["O", "4e", 0.0477, 0.6139, 0.5687], ["O", "4e", 0.139, 0.2109, 0.2787], ["O", "4e", 0.2882, 0.011, 0.7123], ["O", "4e", 0.3685, 0.0144, 0.3305], ["O", "4e", 0.4866, 0.6382, 0.424]]}}, "values": {"volume_Å3_per_atom": 14.38, "density_g_per_cm3": 4.96, "formation_energy_eV_per_atom": -0.839, "band_gap_eV": 0.93, "least_direct_gap_eV": 0.93, "magnetic_order": "antiferromagnetic", "net_spin_moment_μB_per_formula_unit": 0.0, "largest_atomic_spin_moment_μB": 0.6}, "measured": ["Measured at an unlisted temperature: a = 7.515 Å, b = 10.394 Å, c = 7.257 Å and β = 94.40° (Cao et al., Dalton Transactions, 2015; COD 7035127). The relaxed volume is 1.8% larger. In the measured cell, the relaxed fractional coordinates put every atom within 0.07 Å of its measured place."], "notes_on_the_results": {"notes": ["Relaxed CuCd(SeO₃)₂: space group P2_1/c, 40 atoms in the primitive cell, 14.38 Å³ per atom, 4.96 g/cm³", "Neighbours: Cu has 5 O (4 at 1.94 to 1.98 and 1 at 2.47 Å). Cd has 7 O at 2.30 to 2.92 Å [1 more O at 3.11 Å]. Se1 and Se2 have 3 O at 1.70 to 1.76 Å [SeO₃ trigonal pyramid]. O1 has 1 Se at 1.73 Å and 2 Cu at 1.94 and 2.47 Å. O2 has 1 Se at 1.73 Å and 2 Cd at 2.31 Å. O3 and O5 have 1 Se at 1.75 to 1.76 Å, 1 Cu at 1.96 to 1.98 Å (Se–O–Cu 116 to 117°) and 1 Cd at 2.45 to 2.62 Å. O4 has 1 Se at 1.75 Å, 1 Cu at 1.97 Å (Se–O–Cu 115°) and 1 Cd at 2.30 Å. O6 has 1 Se at 1.70 Å and 2 Cd at 2.30 and 2.92 Å. The shortest Cd–Se distance is 3.12 Å, Cu–Cu 3.37 Å, Cu–Cd 3.41 Å and Cd–Cd 3.76 Å.", "Formation energy: −0.839 eV per atom, from fcc Cu (space group Fm-3m), hcp Cd (space group P6_3/mmc), trigonal Se (space group P3_121) and O₂ molecules.", "Magnetism: antiferromagnetic, with no net moment. Spins are parallel out to 5.00 Å, and opposed in all of the Cu–Cu pairs at 5.08 Å and in none at 6.75 Å. The spins form (100) layers 2.8 to 4.7 Å apart, two up and two down. The moments within atomic spheres, whose radii are about 0.4 of each atom's shortest bond and so grow with it, are Cu ±0.60, O1 ±0.08, O3 ±0.08, O4 ±0.06, O5 ±0.08 μB.", "This is the lowest state found from 14 collinear starts. On the structure relaxed from parallel spins, rougher runs with fewer k-points give the states these energies in meV per Cu, by the share of Cu–Cu pairs that are opposed: this order (none at 3.37 Å, none at 5.00 Å and all at 5.08 Å), −2.1; all at 3.37 Å, none at 5.00 Å and all at 5.08 Å, −0.8; parallel, 0; none at 3.37 Å, half at 5.00 Å and all at 5.08 Å, +0.1. With the full k-points, and relaxed only where that promised a gain, this state lies 2.1 meV per Cu below parallel spins. Relaxing this order promised next to no gain, so its structure is the one to which the parallel start relaxed. The list leaves out further states, from +0.7 up.", "Band gap (PBE+D3): 0.93 eV, direct. That is in the zone of the magnetic cell, which is twice as large as the crystal's primitive cell and folds its bands."]}, "run_times": {"this_calculation": ["The learned potential PET-MAD, first guess at the structure, which DFT may not use (40 atoms): 17 s on 4 vCPUs (AMD EPYC).", "PBE+D3 single point, 19 runs (spin-polarised): from 11 s (40 atoms, 24 k-points, light settings) to 50 s (40 atoms, 96 k-points) on 16 vCPUs, summing to 6.8 min.", "PBE+D3 single point (40 atoms, 24 k-points, light settings): 16 s on 4 vCPUs (AMD EPYC).", "PBE+D3 relaxation (40 atoms, 36 k-points, spin-polarised, 9 steps): 65 s on 16 vCPUs (AMD EPYC).", "PBE+D3 single point with band energies, 2 runs (80 atoms, 36 k-points, spin-polarised): 82 s (bands at 29 k-points) and 3.4 min (bands at 74 k-points) on 16 vCPUs (AMD EPYC).", "s-dftd3, D3 dispersion energies at several volumes (40 atoms): 2 s on 4 vCPUs (Intel Xeon).", "Together these used 3.4 vCPU-hours."]}}